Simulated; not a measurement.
{"formula": "NaAs", "space_group": "P2_1/c", "property": "relaxed structure and formation energy", "method": {"name": "r²SCAN", "program": "dft", "known_error": "On compounds other than oxides and halides in our tests, it missed measured formation enthalpies by 0.06 eV per atom and volumes by 1.6% on average. Its competing phases and elements may have used any of our builds. Put on one zero, their energies agreed within 0.13 meV per atom in nine of ten, but about one magnetic run in fifty ended in another state."}, "notes": ["A learned potential took the relaxation's first steps, and DFT finished it. No distortion of lower symmetry was looked for, except any that an order of spins or orbitals brings, so the crystal may be unstable against one.", "The hull is built from a list of measured and predicted phases of these elements, in the same method. Most of those were relaxed by a learned potential and then loosely by DFT, which in a few left the potential's cell as it was.", "A label such as Na1 counts that element's sites, in the structure's order.", "The formation energy is relative to bcc Na and black As (not its usual form)."], "structure": {"cell": {"a": 6.226, "b": 5.848, "c": 11.52, "beta": 116.74}, "sites": [["Na", "4e", 0.2193, 0.11, 0.3301], ["Na", "4e", 0.2348, 0.6627, 0.5323], ["As", "4e", 0.3138, 0.161, 0.619], ["As", "4e", 0.3188, 0.6068, 0.2888]], "relaxed_in": "r²SCAN", "before_relaxation": {"source": "a calculated one from the Materials Project", "space_group": "P2_1/c", "cell": {"a": 6.204, "b": 5.851, "c": 11.483, "beta": 116.77}, "sites": [["Na", "4e", 0.2187, 0.1093, 0.3298], ["Na", "4e", 0.2349, 0.6633, 0.5326], ["As", "4e", 0.3117, 0.1611, 0.6184], ["As", "4e", 0.3191, 0.6064, 0.2895]]}}, "values": {"formation_energy_eV_per_atom": -0.516, "energy_above_hull_meV_per_atom": 0, "cohesive_energy_eV_per_atom": 2.49, "band_gap_eV": 0.9, "gap_is_direct": false, "least_direct_gap_eV": 0.94, "density_g_per_cm3": 3.47, "volume_Å3_per_atom": 23.41, "magnetic_order": "none", "dimensions_of_bonding": 3, "is_polar": false, "nearest_neighbours_Å": {"As–As": 2.45, "Na–As": 3.0}, "neighbours": {"Na1": "6 As at 3.00 to 3.13 Å [1 more As at 3.70 Å]", "Na2": "6 As at 3.05 to 3.23 Å [1 more As at 3.72 Å]", "As1": "2 As at 2.45 and 2.49 Å (109° apart) and 6 Na at 3.05 to 3.23 Å", "As2": "2 As at 2.45 and 2.49 Å (112° apart) and 6 Na at 3.00 to 3.09 Å"}, "shortest_distances_of_other_pairs_Å": {"Na–Na": 3.28}, "lowest_mixture_of_other_formulas": [{"formula": "Na5As4", "space_group": "C2/m", "share_of_atoms": 0.783, "formation_energy_eV_per_atom": -0.527, "structure_is_from": "the Materials Project"}, {"formula": "Na3As7", "space_group": "P2_1/c", "share_of_atoms": 0.217, "formation_energy_eV_per_atom": -0.357, "structure_is_from": "the Materials Project"}], "energy_above_that_mixture_meV_per_atom": -27}, "measured": ["Measured on NaAs (P212121): formation enthalpy -96.2 kJ/mol (single crystal, 298.15 K).", "Measured on NaAs (P212121): formation enthalpy -0.499 eV/atom (single crystal, 298.15 K)."], "notes_on_the_results": {"notes": ["Through its 6 As, each Na shares edges with 11 Na, and corners with 8 Na (Na–As–Na 125 to 159°).", "Another structure of this formula, one from the Materials Project in space group P2_12_12_1, lies 4 meV per atom above the crystal, which counts as a tie, and its volume is about 3% larger.", "The relaxed crystal is itself among the listed phases, one from the Materials Project, and the Materials Project or the COD lists a sample in its space group.", "No moments survive from a start with parallel spins.", "The band gap is indirect, from a point near k = (0.17, 0.12, 0.1) to a point near k = (0.27, 0, −0.06). At their nearest, the two edges' k-points lie 0.17 Å⁻¹ apart. The least direct gap lies at a point near k = (0.24, 0, 0.01). Here k is in the reciprocal axes of the conventional cell.", "At its size, the gap in r²SCAN is typically 20 to 40% too narrow, by our tests, and can be under half the real one."]}, "run_times": {"relaxation_and_ground_state": ["r²SCAN single point (16 atoms, 24 k-points, spin-polarised): 16 s on 4 vCPUs (AMD EPYC).", "r²SCAN single point (16 atoms, 120 k-points): 10 s on 16 vCPUs (AMD EPYC).", "r²SCAN relaxation (16 atoms, 24 k-points, 6 steps): 12 s on 16 vCPUs (AMD EPYC).", "r²SCAN single point with band energies, 2 runs (16 atoms, 60 k-points): 11 s (bands at 41 k-points) and 17 s (bands at 126 k-points) on 16 vCPUs (AMD EPYC).", "Together these used 14 vCPU-minutes."]}}